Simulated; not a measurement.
{"formula": "Sr2PdSb2", "space_group": "C2/m", "property": "Mössbauer parameters", "of": {"nucleus": "121Sb"}, "method": {"name": "r²SCAN+rVV10", "program": "dft", "known_error": "In our tests its isomer shifts missed 16 measured ones by 0.5 mm/s on average, and its quadrupole couplings missed 83 measured ones of various elements, three of them Sb's, by 10% in the median."}, "notes": ["The parameters are for atoms at rest. Velocities are for the γ ray of 37.13 keV. The coupling is eQVzz, for the ground level's tabulated quadrupole moment Q of −543 mb (Stone, IAEA, INDC(NDS)-0833, 2021). A site's number counts its element's sites in the structure's order.", "The isomer shift is against InSb, from the density at the nucleus by a straight line that is fitted to the measured shifts of 16 sites. In our tests that line put InSb itself at +0.47 mm/s, and not at zero. How well it ranks similar crystals hasn't been tested.", "Spin–orbit coupling is left out, which can move the gradients at and beside Sb. In our tests it moved some heavy elements' by next to nothing, and Bi's in Bi₂Se₃ by over half."], "values": {"sites": {"Sb1": {"isomer_shift_mm_per_s": 1.18, "quadrupole_coupling_mm_per_s": -13.18, "Vzz_1e21_V_per_m2": 30.1, "asymmetry": 0.32, "Vzz_axis": "towards a neighbouring Sb"}, "Sb2": {"isomer_shift_mm_per_s": 0.68, "quadrupole_coupling_mm_per_s": -16.37, "Vzz_1e21_V_per_m2": 37.3, "asymmetry": 0.29, "Vzz_axis": "at 75° to its shortest bond (to Pd)"}}, "mean_isomer_shift_mm_per_s": 0.93}, "structure": {"cell": {"a": 11.715, "b": 4.706, "c": 11.923, "beta": 117.06}, "sites": [["Sr", "4i", 0.0898, 0, 0.3993], ["Sr", "4i", 0.3003, 0, 0.8595], ["Pd", "4i", 0.4329, 0, 0.1868], ["Sb", "4i", 0.0388, 0, 0.9027], ["Sb", "4i", 0.3692, 0, 0.379]], "relaxed_in": "r²SCAN+rVV10", "starting_structure": "a calculated one from the Alexandria database"}, "ground_state": {"method": "r²SCAN+rVV10", "program": "dft", "energy_above_hull_meV_per_atom": 37, "magnetic_order": "none"}, "notes_on_the_results": {"notes": ["By Löwdin's projections, Sb1's valence shell holds 1.47 s and 3.68 p electrons, of which the p orbital along the axis of Vzz holds 0.98 electrons, and the two across it 1.35 each on average; Sb2's valence shell holds 1.50 s and 3.73 p electrons, of which the p orbital along the axis of Vzz holds 0.99 electrons, and the two across it 1.37 each on average. These counts move charge from anions to cations, so they compare only between sites with like neighbours, and to about 0.03 electron. In our tests such counts followed large changes of a gradient, but not always those of about 10%. In a few test crystals an s electron was worth about −19 mm/s of shift, and a p electron +1."]}, "run_times": {"this_property": ["r²SCAN+rVV10 single point with electric field gradients, 2 runs (10 atoms): 27 s (800 k-points) and 39 s (1,512 k-points) on 16 vCPUs (AMD EPYC).", "r²SCAN+rVV10 single point (10 atoms, 384 k-points): 28 s on 16 vCPUs (AMD EPYC).", "Together these used 25 vCPU-minutes."]}}